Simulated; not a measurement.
{"film": "amorphous TiO₂", "guest": "Au", "method": "Plane-wave PAW DFT in our DFT code, at Γ, in fixed periodic cells with one added atom of the guest. Many starts were proposed by a learned potential, and r²SCAN found every structure here, with a cutoff of 330 eV, coarse grids and a held total spin. Energies are single points at those structures, with a free spin and the program's search for lower electronic states, in r²SCAN, r²SCAN+rVV10 and PBEsol at 570 eV, and in HSE06 and DD-PBE0 at 510 eV. (The cutoffs are smooth, and the program's warnings quote their upper ends, 10% higher.) Another method may prefer another site, spin or path than r²SCAN's. DD-PBE0 is PBE0 with 1/ε∞ of exact exchange, here 0.18. A full shell with a wide gap was tested for a magnetic state only in r²SCAN. There is no spin–orbit coupling, and no thermal or zero-point term. A cell's highest filled and lowest empty Kohn–Sham levels are given where they lie at the guest, shifted for its images, which can put them outside the gap.", "cells": "The film is modelled by 6 periodic cells, with no surface, which were chosen from 8 for a low energy and a wide gap. First the learned potential PET-MAD-S 1.6 quenched them from the melt at a median rate of about 50 K/ps, with springs to keep hot anions from pairing. r²SCAN, in an earlier build of our DFT code, then aged each by keeping whichever of over 100 local disturbances lowered it, and r²SCAN+rVV10 relaxed it to zero stress. This record uses 3 of them.", "check_against_measurements": "We found no measured energy of solution or charge level to check these against. Ten ions' bonds in silica, two silicate glasses and As₂Se₃ were a mean of 3.7% from those in X-ray absorption, and mostly too long, which missed our mark of 3%. The measured ions have compensating charges nearby, which these lack, and six are in a glass of another composition.", "known_errors": "Cells scatter by a median 0.14 eV, and in 10 trials another seed's first search moved the stablest energy by a mean of 0.15 eV (each about 6% of a typical one), and at worst by 0.65 eV. In cells four times as large, 9 energies at charge +1 moved by a mean of 0.02 eV (about 1%), 16 at +2 by 0.10 eV (2%), and 10 at higher charges by 0.25 eV (5%), and at worst by 0.53 eV. About a tenth of charged sites have a potential that is centred away from the guest, and can be further off. VASP's r²SCAN, at the same structures, differed from 21 energies of solution by a mean of 0.04 eV (1.5%). A search twice as hard found a site over 0.1 eV lower for 16 of 81 charges, and ended that much higher for 3. Real films have rarer and deeper sites, and other defects, than a few small cells do, and their density may differ.", "film_alone": {"atoms_in_a_cell": {"O": 72, "Ti": 36}, "density_g_per_cm3": 3.83, "r²SCAN_permittivity_at_Γ_as_a_median_of_three_cells": {"static": 33.0, "optical": 5.44}, "gap_at_Γ_eV": {"r²SCAN": 3.01, "r²SCAN+rVV10": 3.01, "PBEsol": 2.63, "HSE06": 4.2, "DD-PBE0": 4.3}}, "definitions": "An energy of solution is that of moving one atom from its own crystal (fcc Au, relaxed in each semilocal method on a dense mesh), or from the vacuum, to the lowest site found in a cell. Any electrons go to or from the middle of that method's gap. A real contact sets another Fermi level, and each eV higher adds the charge × 1 eV, so a negative energy needn't mean that the metal dissolves. A charge is the whole cell's, and needn't be the guest's oxidation state. Its images are corrected by Kumagai and Oba's scheme. Charges from −1 to +3 were tried. A learned potential relaxed over 100 starts in a cell, in its voids and its bonds, and at each charge r²SCAN relaxed the lowest few and some others. In cell 1 r²SCAN also started from low sites found there for Rh, Sn and Li. In cell 2 r²SCAN also started from low sites found there for Ag, Ru and Ir. In cell 3 r²SCAN also started from low sites found there for Co, Cr and Ir. The guest replaces no atom, so a slow reaction with the film could end lower. A charge has values only if r²SCAN leaves no loose electron, hole or spin in the film in at least half of the cells, though the film's own bonds may take up or give a pair of electrons. A level under 0 or over the gap lies in a band. Two of the film's atoms count as bonded up to 0.33 Å over their covalent radii's sum, unless both are Si, Ge, B or P and they share two or more N, O or C neighbours. A bond is listed as broken or made only if their distance also changes by over 0.5 Å, and a metal's contacts with metals, Si or Ge aren't listed.", "stablest_charge_at_mid-gap": {"r²SCAN": "+1", "r²SCAN+rVV10": "+1", "PBEsol": "+1", "HSE06": "+1", "DD-PBE0": "+1"}, "its_mean_energy_of_solution_eV": {"from_its_crystal": {"r²SCAN": 0.73, "r²SCAN+rVV10": 0.61, "PBEsol": 0.9}, "from_the_free_atom": {"r²SCAN": -2.7, "r²SCAN+rVV10": -3.21, "PBEsol": -2.83, "HSE06": -2.13, "DD-PBE0": -2.07}}, "references'_moments_μB": {"the_free_atom": 1.0}, "mean_charge_levels_over_the_valence_edge_eV": {"r²SCAN": {"+3/+1": 1.27}, "r²SCAN+rVV10": {"+3/+1": 1.28}, "PBEsol": {"+3/+1": 1.15}, "HSE06": {"+3/+1": 1.92}, "DD-PBE0": {"+3/+1": 1.94}}, "methods_agree_on": {"the_stablest_charge": true, "the_sign_from_its_crystal": true, "the_sign_from_the_free_atom": true}, "by_charge": {"+1": {"mean_from_its_crystal_eV": {"r²SCAN": 0.73, "r²SCAN+rVV10": 0.61, "PBEsol": 0.9}, "mean_from_the_free_atom_eV": {"r²SCAN": -2.7, "r²SCAN+rVV10": -3.21, "PBEsol": -2.83, "HSE06": -2.13, "DD-PBE0": -2.07}, "r²SCAN_lowest_sites": {"cell 1": {"from_its_crystal_eV": 0.45, "charge_correction_in_that_eV": 0.02, "film's_bonds_changed": "none", "neighbours_Å": "O 1.99, O 2.00", "guest's_Bader_charge_e": 0.59, "cell's_moment_μB": 0, "highest_filled_level": {"over_the_film's_valence_edge_eV": 0.39, "share_on_the_guest": 0.61}, "atoms_within_3.6_Å_of_the_guest_xyz": "O 0.55 -0.45 1.86; O -0.47 0.17 -1.94; Ti -0.38 -1.63 -2.32; O 2.02 2.28 0.17; O -1.90 -0.25 2.39; O -2.71 1.46 0.55; O 2.22 -2.22 0.66; O 1.50 -1.98 -2.07; O -0.50 -3.03 -1.02; O -0.99 -2.72 1.49; O 2.88 0.32 -1.49; Ti 2.14 -1.39 2.28; Ti -0.22 0.16 3.45; Ti -1.45 1.62 -2.74"}, "cell 2": {"from_its_crystal_eV": 0.85, "charge_correction_in_that_eV": 0.01, "film's_bonds_changed": "none", "neighbours_Å": "O 2.02, O 2.06", "guest's_Bader_charge_e": 0.56, "cell's_moment_μB": 0, "highest_filled_level": {"over_the_film's_valence_edge_eV": 0.51, "share_on_the_guest": 0.59}, "atoms_within_3.6_Å_of_the_guest_xyz": "O 1.05 1.32 1.11; O -1.02 -1.09 -1.41; O -1.89 1.59 -1.13; Ti 2.59 0.08 1.04; O 2.37 -1.61 0.26; O 0.98 2.45 -1.28; O -2.41 1.35 1.72; Ti -2.74 0.00 -1.84; O -0.29 0.92 -3.16; O 1.37 -1.60 -2.58; Ti -1.70 -2.81 -0.99; O 1.88 -0.22 2.87; Ti 0.92 3.27 0.57; Ti -0.67 2.62 -2.33; O -2.49 -2.52 0.58; Ti -0.18 -0.94 -3.47"}, "cell 3": {"from_its_crystal_eV": 0.89, "charge_correction_in_that_eV": 0.01, "film's_bonds_changed": "none", "neighbours_Å": "O 2.01, O 2.01, Ti 3.13", "guest's_Bader_charge_e": 0.49, "cell's_moment_μB": 0, "highest_filled_level": {"over_the_film's_valence_edge_eV": 0.38, "share_on_the_guest": 0.43}, "atoms_within_3.6_Å_of_the_guest_xyz": "O 0.72 -0.79 1.70; O -0.48 0.47 -1.89; Ti 1.28 -0.04 -2.41; O -2.33 -1.16 -0.94; O -0.42 -2.84 -0.14; O -1.90 -1.56 1.58; Ti -0.18 -2.44 1.70; O 2.41 1.66 0.60; Ti 2.41 0.12 1.82; O 0.50 3.02 -0.50; O -0.62 1.92 2.36; O 2.72 -0.57 -1.41; Ti 0.80 2.71 1.35; O 0.80 -1.83 -2.65; Ti -2.19 -0.20 -2.59; O -2.08 2.66 0.45; O 1.85 1.87 -2.43"}}}, "+2": {"mean_from_its_crystal_eV": {"r²SCAN": 1.32, "r²SCAN+rVV10": 1.19, "PBEsol": 1.47}, "mean_from_the_free_atom_eV": {"r²SCAN": -2.11, "r²SCAN+rVV10": -2.63, "PBEsol": -2.26, "HSE06": -1.6, "DD-PBE0": -1.5}, "r²SCAN_lowest_sites": {"cell 1": {"from_its_crystal_eV": 1.36, "charge_correction_in_that_eV": 0.14, "film's_bonds_changed": "none", "neighbours_Å": "O 2.06, O 2.06, O 2.16, O 2.45", "guest's_Bader_charge_e": 0.96, "cell's_moment_μB": 1.0, "guest's_Hirshfeld_moment_μB": 0.49, "highest_filled_level": {"over_the_film's_valence_edge_eV": 0.41, "share_on_the_guest": 0.39}, "lowest_empty_level": {"over_the_film's_valence_edge_eV": 1.4, "share_on_the_guest": 0.46}, "atoms_within_3.6_Å_of_the_guest_xyz": "O 0.56 0.19 -1.97; O -0.67 -0.22 1.94; O -1.54 1.49 0.27; O 1.79 -0.52 1.60; O 0.13 -2.68 1.23; Ti 0.71 -1.54 -2.60; O 0.59 -2.88 -1.27; O -2.03 1.06 -2.30; Ti -1.83 1.37 2.33; Ti 1.03 0.18 3.12; Ti -0.33 1.66 -2.98; O -3.40 -0.47 -0.59; O -0.28 3.10 -1.58; Ti -1.24 -2.05 2.63; Ti -0.94 -3.46 -0.17"}, "cell 2": {"from_its_crystal_eV": 0.97, "charge_correction_in_that_eV": 0.07, "film's_bonds_changed": {"broken": {"Ti–O": 2}, "made": {"Ti–O": 1}}, "neighbours_Å": "O 2.01, O 2.06, O 2.32, O 2.39, O 2.57", "guest's_Bader_charge_e": 1.0, "cell's_moment_μB": 1.0, "guest's_Hirshfeld_moment_μB": 0.51, "highest_filled_level": {"over_the_film's_valence_edge_eV": 0.99, "share_on_the_guest": 0.42}, "lowest_empty_level": {"over_the_film's_valence_edge_eV": 1.86, "share_on_the_guest": 0.47}, "atoms_within_3.6_Å_of_the_guest_xyz": "O -0.29 -0.79 -1.83; O 0.40 0.77 1.87; O 1.18 -1.98 0.20; O -0.09 2.35 -0.43; O -1.83 -0.93 1.56; O 2.74 0.10 0.49; O 1.48 1.12 -2.18; Ti -0.17 2.69 1.31; O -1.89 1.32 -2.14; O -1.94 1.87 1.74; O -1.32 -2.89 -0.61; Ti 2.89 -1.46 -0.53; Ti -0.25 2.23 -2.40; Ti 2.27 0.41 2.41; Ti 1.07 -0.46 -3.13; Ti -1.70 0.30 2.89; Ti -1.40 -2.26 -2.36; Ti 0.36 -3.57 0.25"}, "cell 3": {"from_its_crystal_eV": 1.62, "charge_correction_in_that_eV": 0.07, "film's_bonds_changed": {"broken": {"Ti–O": 4}, "made": {"Ti–O": 8}}, "neighbours_Å": "O 1.99, O 2.07, O 2.13, O 2.15", "guest's_Bader_charge_e": 1.04, "cell's_moment_μB": 1.0, "guest's_Hirshfeld_moment_μB": 0.45, "highest_filled_level": {"over_the_film's_valence_edge_eV": 1.56, "share_on_the_guest": 0.37}, "lowest_empty_level": {"over_the_film's_valence_edge_eV": 2.32, "share_on_the_guest": 0.31}, "atoms_within_3.6_Å_of_the_guest_xyz": "O -1.88 -0.66 0.01; O 2.01 0.23 0.43; O 0.58 -1.94 0.67; O -0.62 1.81 -0.98; O -1.65 0.73 2.34; O -0.43 0.48 -2.95; O 1.80 -1.16 -2.18; O 1.21 2.63 1.22; Ti 2.14 -1.75 1.55; Ti 2.99 -0.28 -1.15; Ti -3.04 0.30 1.25; O 2.24 1.46 -1.97; O -1.13 -2.18 -2.29; Ti -2.46 -2.03 -1.10; Ti 0.03 3.40 0.09; Ti -2.03 1.48 -2.39; Ti 0.61 1.95 -2.87; Ti 2.53 1.53 1.91; O -3.22 1.32 -0.60"}}}, "+3": {"mean_from_its_crystal_eV": {"r²SCAN": 1.19, "r²SCAN+rVV10": 1.06, "PBEsol": 1.23}, "mean_from_the_free_atom_eV": {"r²SCAN": -2.23, "r²SCAN+rVV10": -2.76, "PBEsol": -2.5, "HSE06": -1.77, "DD-PBE0": -1.65}, "r²SCAN_lowest_sites": {"cell 1": {"from_its_crystal_eV": 1.5, "charge_correction_in_that_eV": 0.19, "film's_bonds_changed": {"broken": {"Ti–O": 3}, "made": {"Ti–O": 3}}, "neighbours_Å": "O 1.96, O 1.97, O 1.99, O 2.03", "guest's_Bader_charge_e": 1.23, "cell's_moment_μB": 0, "lowest_empty_level": {"over_the_film's_valence_edge_eV": 2.29, "share_on_the_guest": 0.28}, "atoms_within_3.6_Å_of_the_guest_xyz": "O 0.10 1.58 1.15; O -1.56 -0.69 0.98; O 1.56 0.77 -0.96; O -0.25 -1.67 -1.13; O 2.18 -1.51 0.41; O -0.97 1.74 -1.94; Ti -1.72 -2.44 0.10; Ti -1.17 2.75 0.06; O 1.22 -0.64 2.83; O -2.69 1.60 0.41; Ti 0.94 -1.60 -2.56; Ti 1.41 -2.20 1.80; Ti 0.89 2.06 -2.25; Ti 1.56 1.41 2.39; O -0.29 -2.91 1.38; O 0.52 0.09 -3.22; Ti 3.32 -0.14 -0.42; Ti -2.81 0.31 1.96; O 0.49 3.32 -0.86; O 3.09 0.62 1.47"}, "cell 2": {"from_its_crystal_eV": 0.95, "charge_correction_in_that_eV": 0.24, "film's_bonds_changed": {"broken": {"Ti–O": 2}, "made": {"Ti–O": 1}}, "neighbours_Å": "O 1.97, O 2.00, O 2.04, O 2.06", "guest's_Bader_charge_e": 1.3, "cell's_moment_μB": 0, "lowest_empty_level": {"over_the_film's_valence_edge_eV": 1.99, "share_on_the_guest": 0.33}, "atoms_within_3.6_Å_of_the_guest_xyz": "O -0.39 -0.74 -1.78; O 0.32 0.71 1.84; O 0.93 -1.79 0.28; O -0.31 2.00 -0.38; O 2.64 0.11 0.53; O -1.99 -0.93 1.58; O 1.35 1.12 -2.19; Ti -0.33 2.68 1.35; Ti 2.78 -1.45 -0.50; O -1.46 -2.85 -0.57; Ti -0.44 2.17 -2.42; O -2.09 1.30 -2.19; Ti 2.18 0.39 2.45; Ti 0.98 -0.46 -3.13; O -2.06 1.87 1.81; Ti -1.87 0.27 2.93; Ti 0.21 -3.50 0.30; Ti -1.54 -2.25 -2.34"}, "cell 3": {"from_its_crystal_eV": 1.13, "charge_correction_in_that_eV": 0.2, "film's_bonds_changed": {"broken": {"Ti–O": 4}, "made": {"Ti–O": 7}}, "neighbours_Å": "O 1.92, O 1.98, O 2.00, O 2.02", "guest's_Bader_charge_e": 1.3, "cell's_moment_μB": 0, "highest_filled_level": {"over_the_film's_valence_edge_eV": -0.06, "share_on_the_guest": 0.16}, "atoms_within_3.6_Å_of_the_guest_xyz": "O -1.84 -0.56 -0.06; O 0.52 -1.79 0.66; O 1.95 0.28 0.40; O -0.53 1.76 -0.84; O -1.64 0.80 2.30; O -0.44 0.54 -2.93; O 1.79 -1.11 -2.22; Ti 2.15 -1.62 1.52; O 1.21 2.71 1.26; Ti 3.01 -0.23 -1.23; Ti -3.03 0.38 1.23; O -1.13 -2.13 -2.33; O 2.26 1.50 -1.98; Ti -2.46 -1.99 -1.15; Ti 0.04 3.43 0.11; Ti -2.05 1.52 -2.43; O -3.21 1.38 -0.62; Ti 2.55 1.61 1.91; Ti 0.63 2.01 -2.89"}}}}, "charges_with_no_value": {"−1": "In r²SCAN an electron lies in the film, away from the guest, in most or all of the cells.", "0": "In r²SCAN an electron lies in the film, away from the guest, in most or all of the cells."}, "run_times": ["the guest's starting places, by geometry alone, 3 runs: 6 to 7 s each on 4 vCPUs (AMD EPYC 9755).", "relaxations with a learned potential, and not DFT, 30 runs (109 atoms): 5 to 20 s each on one shared H100.", "relaxations at each charge, in r²SCAN at the searches' cutoff, in our DFT code, 3 runs (109 atoms): 88 to 118 s each on one H100.", "relaxations at each charge, in r²SCAN at the searches' cutoff, in our DFT code, 9 runs (109 atoms): 227 to 828 s each on 4 vCPUs (AMD EPYC 9755).", "single points in r²SCAN, then r²SCAN+rVV10, then PBEsol, with the search for lower states, in our DFT code, 12 runs (108 to 109 atoms): 77 to 331 s each on 8 vCPUs (AMD EPYC, AMD EPYC 9755).", "single points in HSE06, then DD-PBE0, with the search for lower states, in our DFT code, 3 runs (108 atoms): 14 to 15 s each on one H200.", "relaxations of the film with the guest taken out, in r²SCAN at the searches' cutoff, in our DFT code, 3 runs (108 atoms): 173 to 275 s each on 4 vCPUs (AMD EPYC 9755).", "single points in r²SCAN, with the search for lower states, in our DFT code, 3 runs (108 atoms): 87 to 175 s each on 8 vCPUs (AMD EPYC 9755).", "single points in HSE06, then DD-PBE0, with the search for lower states, in our DFT code, 9 runs (109 atoms): 16 to 48 s each on one H100.", "the free atom in r²SCAN, in our DFT code (1 atoms): 26 s on 8 vCPUs (AMD EPYC).", "the free atom in r²SCAN+rVV10, in our DFT code (1 atoms): 33 s on 8 vCPUs (AMD EPYC).", "the free atom in PBEsol, in our DFT code (1 atoms): 16 s on 8 vCPUs (AMD EPYC).", "the free atom in HSE06, in our DFT code (1 atoms): 22 s on 8 vCPUs (AMD EPYC).", "the free atom in DD-PBE0, in our DFT code (1 atoms): 49 s on 8 vCPUs (AMD EPYC 9755).", "the guest's own crystal, relaxed in r²SCAN, in our DFT code (1 atoms): 10 s on 8 vCPUs (AMD EPYC).", "the guest's own crystal, relaxed in r²SCAN+rVV10, in our DFT code (1 atoms): 11 s on 8 vCPUs (AMD EPYC).", "the guest's own crystal, relaxed in PBEsol, in our DFT code (1 atoms): 8 s on 8 vCPUs (AMD EPYC)."]}